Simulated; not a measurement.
{"formula": "C6H3Cl2OTl", "space_group": "C2", "property": "Bader charges", "method": {"name": "r²SCAN+rVV10, with Bader's analysis of the density", "program": "our DFT code", "known_error": "In our tests on over 100 crystals, our DFT code's and VASP's mean charges of an element differed by 0.01 e in the median, and by about 0.3 e at most, in perchlorates, where our DFT code's match a calculation with all the electrons."}, "notes": ["Sites are numbered by element in the order of the structure's list, and are given only where an element's atoms differ by 0.05 e or more.", "A Bader charge is not an oxidation state: in a salt it's usually smaller, and in an alloy it also counts how the atoms share the space.", "Our own script averages the atoms' charges, and gives any maximum of the density on a bond between two like atoms of a non-metal or metalloid to those atoms.", "The values leave out spin–orbit coupling.", "The remaining notes are on the crystal's structure and ground state.", "Another structure of this formula may hold other molecules, as an isomer does, and then isn't a form of the same compound.", "In a crystal of molecules, the gap in r²SCAN+rVV10 was typically 35 to 45% narrower than by G₀W₀ in our tests."], "caution": "The crystal's structure or ground state is in some doubt; see the notes after the results.", "structure": {"cell": {"a": 19.11, "b": 7.508, "c": 14.408, "beta": 132.63}, "sites": [["Tl", "4c", 0.0489, 0, 0.4098], ["Tl", "4c", 0.1456, 0.3404, 0.6738], ["H", "4c", 0.0362, 0.4651, 0.9305], ["H", "4c", 0.0717, 0.3045, 0.8172], ["H", "4c", 0.1165, 0.8388, 0.8026], ["H", "4c", 0.1212, 0.1864, 0.1755], ["H", "4c", 0.159, 0.58, 0.5242], ["H", "4c", 0.2511, 0.8855, 0.6559], ["C", "4c", 0.007, 0.4874, 0.1696], ["C", "4c", 0.0131, 0.3985, 0.7665], ["C", "4c", 0.0419, 0.4258, 0.3635], ["C", "4c", 0.0833, 0.6053, 0.2329], ["C", "4c", 0.1156, 0.5523, 0.4247], ["C", "4c", 0.1372, 0.635, 0.3609], ["C", "4c", 0.1722, 0.8794, 0.7137], ["C", "4c", 0.1718, 0.8046, 0.803], ["C", "4c", 0.1785, 0.1548, 0.0904], ["C", "4c", 0.1793, 0.2205, 0.1816], ["C", "4c", 0.254, 0.1985, 0.0996], ["C", "4c", 0.2478, 0.8307, 0.7226], ["O", "4c", 0.027, 0.3335, 0.4271], ["O", "4c", 0.1054, -0.0057, 0.6283], ["Cl", "4c", 0.0853, 0.0223, 0.9691], ["Cl", "4c", 0.11, 0.7121, 0.1542], ["Cl", "4c", 0.235, 0.7755, 0.4457], ["Cl", "4c", 0.2439, 0.6262, 0.0124]], "relaxed_in": "r²SCAN+rVV10", "starting_structure": "a measured one from the Crystallography Open Database"}, "values": {"mean_charges_e": {"Tl": 0.77, "H": 0.07, "C": 0.13, "O": -1.25, "Cl": -0.25}, "charges_of_unlike_sites_e": {"C1": 0.01, "C2": -0.05, "C3": 0.69, "C4": 0.09, "C5": -0.02, "C6": 0.05, "C7": 0.69, "C8": -0.01, "C9": 0.08, "C10": -0.01, "C11": 0.07, "C12": -0.05}, "mean_basin_volumes_Å3": {"Tl": 32.4, "H": 6.6, "C": 10.3, "O": 14.2, "Cl": 29.2}}, "ground_state": {"method": "r²SCAN+rVV10", "program": "our DFT code", "energy_above_hull_meV_per_atom": 351, "magnetic_order": "none"}, "notes_on_the_results": {"notes": ["The basins leave out 2% of the cell, where the density is under 0.001 electrons per bohr³.", "The remaining notes are on the crystal's structure and ground state.", "Another structure of this formula, a measured one (COD 7207346) in space group P2_1/c, lies 13 meV per atom below the crystal."]}, "run_times": {"this_property": ["Our DFT code, r²SCAN+rVV10 single point with Bader charges (52 atoms, 48 k-points): 60 s on 16 vCPUs (Intel Xeon)."]}}